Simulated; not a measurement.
{"formula": "Co13Pt3", "space_group": "P-6m2", "property": "orbital make-up of the electronic states", "method": {"name": "r²SCAN, with Löwdin's projections of the states", "program": "our DFT code", "known_error": "In our tests on 61 crystals, our DFT code and VASP agreed within 0.05 eV on a centre and 1 point on a share nine times in ten, but another choice of orbitals often changes a share by 10 to 60% of itself, and typically moves a centre by 0.1 eV, or by 0.3 for an early metal's d and 0.7 for a metal's p."}, "notes": ["Our DFT code projects the states on free atoms' orbitals, made orthogonal by Löwdin's method, and our own script averages over energy, so counts and shares are approximate.", "A shell's centre is the mean energy of the middle 80% of its filled states, over all its element's atoms, and its marks are the means around their 10% and 90% points. Its count includes its share of the bonds, so a formally empty shell has one too.", "Energies are from the Fermi level, and states are counted down to −12 eV. A shell may have gaps between its marks, so its centre is a mean and needn't be a level. Weight in a distant band can pull a mark far out, and the centre too.", "Densities of states are of both spins, and are converged to about 5%, except beside narrow peaks and in dips. Those at the Fermi level are averaged over about 0.1 eV, so beside a steep edge they take in its tail.", "The rest of the states lies in shells that aren't named, such as most elements' outer s, or in no orbital, as between the atoms. Most metals' empty p shells aren't projected on, so their neighbours' counts and shares take in part of that weight.", "These states are calculated without spin–orbit coupling, which would split Pt 5d.", "The remaining notes are on the crystal's structure and ground state.", "r²SCAN puts the magnetic metals Cr, Fe and Co too low in energy beside many of their compounds, so one that has been made can seem unstable, most of all where that element is among its competing phases.", "r²SCAN can give a metal moments that are too large, or that the real one lacks, and can choose the wrong order."], "values": {"filled_shells": {"Co 3d": {"electrons_per_atom": 7.7, "centre_eV": -2.82, "lower_mark_eV": -5.1, "upper_mark_eV": -0.9}, "Pt 5d": {"electrons_per_atom": 9.0, "centre_eV": -4.19, "lower_mark_eV": -6.1, "upper_mark_eV": -1.4}}, "states_at_the_fermi_level_per_eV_per_atom": 0.82, "mean_states_per_eV_per_atom_in_ranges_from_the_fermi_level": {"−1.5 to 0 eV": 1.08, "−0.3 to 0 eV": 0.75, "0 to 0.3 eV": 0.86, "0 to 1.5 eV": 1.13}, "shares_at_the_fermi_level_percent": {"Co 3d": 81, "Pt 5d": 7, "the rest": 13}, "states_at_the_fermi_level_per_eV_per_atom_of_its_element": {"Co 3d": 0.82, "Pt 5d": 0.29}}, "structure": {"cell": {"a": 5.125, "c": 8.257}, "sites": [["Co", "1a", 0, 0, 0], ["Co", "3j", 0.4937, 0.5063, 0], ["Co", "3k", 0.8425, 0.1575, 0.5], ["Co", "6n", 0.163, 0.837, 0.2454], ["Pt", "1d", "1/3", "2/3", 0.5], ["Pt", "2i", "2/3", "1/3", 0.2503]], "relaxed_in": "r²SCAN", "starting_structure": "a calculated one from the Alexandria database"}, "ground_state": {"method": "r²SCAN", "program": "our DFT code", "energy_above_hull_meV_per_atom": 40, "magnetic_order": "ferromagnetic"}, "notes_on_the_results": {"notes": ["Within 1.5 eV of the Fermi level the density of states, per eV and atom and averaged over about 0.1 eV, is highest (2.06) at the lower end of that range. Within 1.5 eV of the Fermi level it is lowest (0.55) at the upper end of that range."]}, "run_times": {"this_property": ["Our DFT code, r²SCAN single point with density of states (16 atoms, 320 k-points, 1,800-point k-mesh for the density of states, spin-polarised): 85 s on 16 vCPUs (AMD EPYC)."]}}